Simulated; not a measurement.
{"formula": "AgHg2AlS4", "space_group": "I-42m", "property": "Seebeck coefficient against doping and temperature", "of": {"carriers": "electrons"}, "method": {"name": "Boltzmann equation at a constant relaxation time, on HSE06's bands with spin–orbit coupling, as our own script fitted them to its levels and r²SCAN's", "program": "The DFT code and BoltzTraP2 26.3.1", "known_error": "In our tests on 16 doped crystals with gaps under 1 eV in r²SCAN, it missed 66 measured coefficients by 20 μV/K in the median, and nine in ten by under 70."}, "notes": ["BoltzTraP2 interpolated the bands from 278 k-points that symmetry leaves distinct, and misses further points near the edges by about 1 meV.", "Each mass is that of one parabolic band with as many electrons and the same conductivity or Seebeck coefficient.", "The values without an axis are for grains of all orientations side by side.", "While one sign of carrier conducts, the coefficient depends on how the relaxation time changes with energy, and not on its length. The second set of values has scattering in proportion to the density of states, which in doped crystals missed measurements by more, nearly always falling short, and sometimes had the wrong sign.", "The highest power factor is sought among the dopings of 10¹⁷ to 10²¹ per cm³ that give the coefficient the carriers' own sign, and leave the Fermi level within 0.5 eV of the gap.", "Doping only moves the Fermi level in the static crystal's bands, which is crude at 10²¹ per cm³. Phonon drag and polarons are left out, and whether the crystal can be so doped or so heated isn't calculated.", "The remaining notes are on the crystal's structure and ground state.", "r²SCAN puts Cu's and Ag's filled d levels too high, so such a compound's gap is typically 0.6 to 1.1 eV too narrow, and can close."], "caution": "Some of these results are doubtful; see the notes after them.", "structure": {"cell": {"a": 5.837, "c": 11.056}, "sites": [["Ag", "2a", 0, 0, 0], ["Hg", "4d", 0, 0.5, 0.25], ["Al", "2b", 0, 0, 0.5], ["S", "8i", 0.2283, 0.2283, 0.3865]], "relaxed_in": "r²SCAN", "starting_structure": "a calculated one, made by putting other elements into a structure from the Materials Project or the Crystallography Open Database and relaxing it with the learned potential PET-OMat"}, "values": {"net_doping_per_cm3": [1e+18, 1e+19, 1e+20, 1e+21], "seebeck_coefficient_microvolt_per_K": {"300 K": [-266, -102, -28, null], "600 K": [-357, -174, -55, null], "900 K": [-414, -224, -81, null]}, "seebeck_coefficient_with_scattering_by_density_of_states_microvolt_per_K": {"300 K": [-217, -66, -9, null], "600 K": [-302, -124, -21, null], "900 K": [-354, -167, -35, null]}, "seebeck_coefficient_by_axis_microvolt_per_K": {"a": {"300 K": [-266, -102, -27, null], "600 K": [-357, -174, -55, null], "900 K": [-414, -224, -81, null]}, "c": {"300 K": [-267, -102, -28, null], "600 K": [-358, -174, -56, null], "900 K": [-414, -224, -82, null]}}, "conductivity_over_relaxation_time_1e18_per_ohm_m_s": {"300 K": [0.16, 1.5, 11, null], "600 K": [0.15, 1.4, 11, null], "900 K": [0.14, 1.3, 11, null]}, "conductivity_over_relaxation_time_by_axis_1e18_per_ohm_m_s": {"a": {"300 K": [0.16, 1.5, 11, null], "600 K": [0.15, 1.4, 11, null], "900 K": [0.14, 1.4, 11, null]}, "c": {"300 K": [0.15, 1.5, 11, null], "600 K": [0.14, 1.4, 11, null], "900 K": [0.13, 1.3, 11, null]}}, "undoped_seebeck_coefficient_microvolt_per_K": {"900 K": -669}, "undoped_seebeck_coefficient_with_scattering_by_density_of_states_microvolt_per_K": {"900 K": -797}, "undoped_seebeck_coefficient_by_axis_microvolt_per_K": {"a": {"900 K": -647}, "c": {"900 K": -716}}, "undoped_conductivity_over_relaxation_time_1e18_per_ohm_m_s": {"900 K": 0.00086}, "undoped_conductivity_over_relaxation_time_by_axis_1e18_per_ohm_m_s": {"a": {"900 K": 0.00088}, "c": {"900 K": 0.00081}}, "undoped_carriers_of_each_sign_per_cm3": {"900 K": 5600000000000000.0}, "fermi_level_above_the_conduction_band_bottom_eV": {"300 K": [-0.01, 0.09, 0.38, null], "600 K": [-0.08, 0.06, 0.37, null], "900 K": [-0.18, 0.02, 0.36, null]}, "conductivity_mass_in_electron_masses": {"300 K": [0.18, 0.19, 0.25, null], "600 K": [0.19, 0.2, 0.25, null], "900 K": [0.2, 0.21, 0.26, null]}, "seebeck_mass_in_electron_masses": {"300 K": [0.17, 0.17, 0.2, null], "600 K": [0.17, 0.18, 0.2, null], "900 K": [0.18, 0.18, 0.2, null]}, "highest_power_factor_over_relaxation_time_1e10_W_per_m_K2_s": {"300 K": 1.6, "600 K": 4.5, "900 K": 8.0}, "doping_at_that_power_factor_per_cm3": {"300 K": 6e+18, "600 K": 2e+19, "900 K": 4e+19}, "seebeck_coefficient_at_that_power_factor_microvolt_per_K": {"300 K": -132, "600 K": -132, "900 K": -135}, "gap_of_these_bands_eV": 1.55}, "ground_state": {"method": "r²SCAN", "program": "dft", "energy_above_hull_meV_per_atom": 22, "magnetic_order": "none"}, "notes_on_the_results": {"notes": ["The bands are r²SCAN's, corrected by a fit to HSE06's own levels at 53 k-points. Near the edges the fit misses a point that is left out of it by about 2 meV, on average.", "The bands have a gap of 1.55 eV, against a gap of 0.84 eV in r²SCAN with spin–orbit coupling.", "Within 0.3 eV of their bottom, the conduction bands have minima at Γ (one valley).", "The undoped values hang on the gap, and the coefficient above all on the assumption that electrons and holes have the same relaxation time. At 900 K they hold only for a perfect crystal, since a real one's defects can outnumber so few carriers. At 900 K the coefficient can be tens of μV/K off, since the sums count no state over 18 kT from the Fermi level. At 300 and 600 K the gap is too wide for the sums to give them.", "A null Seebeck coefficient at one doping is where the Fermi level would lie over 0.5 eV beyond the gap, which wasn't calculated."]}, "run_times": {"this_property": ["r²SCAN+SOC single point with band energies, 5 runs (8 atoms, 5×5×5 k-mesh): from 13 s (bands at 8 k-points) to 39 s (bands at 137 k-points) on 16 vCPUs (AMD EPYC), summing to 1.9 min.", "r²SCAN+SOC single point with band energies, 2 runs (8 atoms, 5×5×5 k-mesh): 24 s (bands at 5 k-points) and 27 s (bands at 3 k-points) on 4 vCPUs (AMD EPYC).", "Gaussian-process model of a hybrid's correction to the bands, 3 runs: 2 to 4 s each on 4 vCPUs (AMD EPYC), summing to 8 s.", "HSE06+SOC single point with band energies, 2 runs (8 atoms, 16 k-points, light settings): 3.2 min (bands at 28 k-points) and 3.3 min (bands at 20 k-points) on 16 vCPUs (AMD EPYC).", "BoltzTraP2, band interpolation and Boltzmann transport (8 atoms, 12 bands, 278 irreducible k-points): 15 s on 4 vCPUs (AMD EPYC).", "BoltzTraP2, band interpolation and search for valleys (8 atoms, 12 bands, 278 irreducible k-points): 13 s on 4 vCPUs (AMD EPYC).", "Together these used 2.3 vCPU-hours."]}}